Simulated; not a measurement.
{"formula": "NdCoC2", "space_group": "Cc", "property": "magnetic moments under pressure", "method": {"name": "r²SCAN, from cells of slightly less and more volume with the shape and atoms relaxed, at 0 K", "program": "our DFT code", "known_error": "In our tests of r²SCAN on three strongly magnetic metals, the net moment's fall with pressure was within 12% of the measured one in two of them, but three times too small in YFe₂, and in 29 crystals whose d ln m/d ln V was 1 or more, another meta-GGA found no magnetic order in half, and typically differed by a factor of two in the rest; none of those tests used our PAW files with 4f in the core."}, "notes": ["The remaining notes are on the crystal's structure and ground state.", "Nd is calculated as trivalent, with its 4f electrons held in the core, so their moment and levels are left out. Its PAW file is pslibrary's, regenerated with an added f projector that was set by agreement with VASP."], "caution": "The crystal's structure or ground state is in some doubt; see the notes after the results.", "values": {"log_moment_slope_with_log_volume": 4.97, "hydrostatic_bulk_modulus_GPa": 168}, "structure": {"cell": {"a": 5.352, "b": 5.358, "c": 7.361, "beta": 101.84}, "sites": [["Nd", "4a", 0, 0.0731, 0], ["Co", "4a", 0.0567, 0.4293, 0.6949], ["C", "4a", 0.3295, 0.1803, 0.7731], ["C", "4a", 0.4828, 0.0757, 0.9268]], "relaxed_in": "r²SCAN", "starting_structure": "a calculated one from the Materials Project"}, "ground_state": {"method": "r²SCAN", "program": "our DFT code", "energy_above_hull_meV_per_atom": 0, "magnetic_order_without_4f_moments": "antiferromagnetic", "kind_of_order_is_decided_in_this_method": false}, "notes_on_the_results": {"notes": ["With 2% less and more volume (steps of 0.02 in ln V), and the shape and atoms relaxed, in the same magnetic order, the pressure changes by +3.51 and −3.20 GPa, which is a bulk modulus of 168 GPa. Each 1% of volume changes a by 0.37%, b by 0.38% and c by 0.26%, and the angles too.", "The integral of the spin density's size, which is 0.10 μB per atom, changes by −9.58% when squeezed and by +10.29% when stretched, so d ln m/d ln V is 4.97.", "The remaining notes are on the crystal's structure and ground state.", "The magnetic order is undecided, since the lowest states are too close to rank with confidence. Only some starts reach its moments, and DFT often gives such a metal moments that the real one lacks, so this one's may not be real."]}, "run_times": {"this_property": ["Our DFT code, r²SCAN relaxation in a fixed cell, 7 runs (16 atoms, 420 k-points, spin-polarised): from 43 s (1 step) to 1.7 min (4 steps) on 16 vCPUs (AMD EPYC), summing to 9.3 min."]}}